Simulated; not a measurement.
{"formula": "Ba4Ti3O10", "space_group": "Fmm2", "property": "surface energy and band edges", "of": {"face": "(1 2 0)", "termination": "half a plane of O, with BaO at 0.60 Å, Ti at 1.29 Å, half a plane of O at 1.46 Å, BaO at 2.03 Å, 2 O at 2.63 Å, Ti at 2.75 Å, half a plane of O at 2.91 Å and BaO at 3.26 Å beneath it as cut"}, "method": {"name": "r²SCAN on a slab, with HSE06 for the band edges that are marked so", "program": "dft", "known_error": "In our tests on ten faces, ionisation energies were on average 0.4 eV off in HSE06 and 0.8 in r²SCAN, and up to 1.1 and 1.7 too low (MgO), and seven faces' affinities 0.3 and 0.4 eV off on average, and up to 0.9 and 1.2; the surface energy is untested."}, "notes": ["The cut isn't flat, but goes round some atoms.", "The cut breaks 26.8 Ba–O (2.73 to 2.85 Å) and 6.7 Ti–O (2.16 to 2.18 Å) bonds per nm², for the two new faces together.", "The slab is bare and stoichiometric. A learned potential (PET-OMat) chose its cut and starting positions, from which r²SCAN relaxed it, with its middle held. A reconstruction may have been missed.", "The remaining notes are on the crystal's structure and ground state.", "The gap in r²SCAN is typically 20 to 30% too narrow, by our tests."], "structure": {"cell": {"a": 5.701, "b": 29.168, "c": 5.722}, "sites": [["Ba", "8c", 0, 0.0677, 0], ["Ba", "8c", 0, 0.2016, 0.0016], ["Ti", "4a", 0, 0, 0.4855], ["Ti", "8c", 0, 0.1374, 0.4879], ["O", "8c", 0, 0.068, 0.5158], ["O", "8c", 0, 0.2036, 0.5152], ["O", "8d", 0.244, 0, 0.2691], ["O", "16e", 0.2446, 0.1369, 0.2669]], "relaxed_in": "r²SCAN", "starting_structure": "a calculated one from the Materials Project", "slab": {"atoms": 102, "thickness_A": 15.9, "surface_cell": {"a": 5.72, "b": 15.92, "gamma": 79.6}}}, "values": {"surface_energy_J_per_m2": 1.09, "ionisation_energy_eV": 5.25, "electron_affinity_eV": 2.52, "ionisation_energy_hse06_eV": 5.96, "electron_affinity_hse06_eV": 2.12, "gap_at_face_eV": 2.73, "tensile_surface_stress_averaged_over_directions_N_per_m": -0.4, "outer_atoms_move_out_from_slab_middle_A": {"O": -0.27}}, "ground_state": {"method": "r²SCAN", "program": "dft", "energy_above_hull_meV_per_atom": 3, "magnetic_order": "none"}, "run_times": {"this_property": ["The learned potential PET-OMat, first guess at the structure, which DFT may not use (17 atoms): 9 s on 4 vCPUs (Intel Xeon).", "The learned potential PET-OMat, screening and relaxations of candidate slabs, 4 runs: from 85 s (at most 128 atoms, 1 face) to 4.2 min (at most 128 atoms, 13 faces) on 16 vCPUs (AMD EPYC), summing to 11 min.", "r²SCAN relaxation in a fixed cell (17 atoms, 16 k-points, cell with vacuum, 6 steps): 19 s on 4 vCPUs (AMD EPYC).", "r²SCAN relaxation in a fixed cell, 5 runs (cell with vacuum): from 15 s (34 atoms, 16 k-points, 2 steps) to 2.7 min (102 atoms, 9 k-points, 7 steps) on 16 vCPUs (AMD EPYC), summing to 7.0 min.", "r²SCAN single point, 6 runs: from 12 s (17 atoms, 9 k-points, cell with vacuum) to 39 s (34 atoms, 25 k-points, cell with vacuum) on 4 vCPUs (AMD EPYC), summing to 2.5 min.", "r²SCAN single point, 6 runs (cell with vacuum): from 21 s (68 atoms, 3 k-points) to 91 s (102 atoms, 8 k-points) on 16 vCPUs (AMD EPYC), summing to 5.0 min.", "r²SCAN single point with band energies, 3 runs (cell with vacuum): from 46 s (34 atoms, 25 k-points, bands at 34 k-points) to 3.5 min (102 atoms, 8 k-points, bands at 18 k-points) on 16 vCPUs (AMD EPYC), summing to 7.5 min.", "r²SCAN single point with band energies, 2 runs (17 atoms, bands at 1 k-point): 9 s (25 k-points) and 16 s (49 k-points) on 4 vCPUs (AMD EPYC).", "HSE06 single point with band energies (17 atoms, 49 k-points, bands at 4 k-points): 38 s on 16 vCPUs (AMD EPYC).", "HSE06 single point, 3 runs (cell with vacuum): from 39 s (17 atoms, 9 k-points) to 81 min (68 atoms, 3 k-points) on 16 vCPUs (AMD EPYC), summing to 1.7 h.", "Together these used 36 vCPU-hours.", "These runs were for 3 cuts of its faces together."]}}